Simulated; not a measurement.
{"formula": "Cu3Ag", "space_group": "Imma", "property": "electric field gradients and quadrupole couplings", "method": {"name": "r²SCAN", "program": "dft", "known_error": "In our tests on 74 crystals, 83 quadrupole couplings of various elements lay typically 10% from the measured ones, and within 25% four times in five, though small ones can be far off."}, "caution": "Some of these results are doubtful; see the notes after them.", "values": {"sites": null}, "structure": {"cell": {"a": 3.701, "b": 3.755, "c": 14.896}, "sites": [["Cu", "4e", 0, 0.25, 0.071], ["Cu", "4e", 0, 0.25, 0.3065], ["Cu", "4e", 0, 0.25, 0.8059], ["Ag", "4e", 0, 0.25, 0.5676]], "relaxed_in": "r²SCAN", "starting_structure": "a calculated one from the Open Quantum Materials Database"}, "ground_state": {"method": "r²SCAN", "program": "dft", "energy_above_hull_meV_per_atom": 87, "magnetic_order": "none"}, "notes_on_the_results": {"notes": ["The gradients are for atoms at rest. Vzz is the tensor's principal value of largest size, in 10²¹ V/m², and η its asymmetry. C_Q is the size of eQVzz/h, for ⁶³Cu, which has spin 3/2 and Q = −220 mb (Stone, IAEA, INDC(NDS)-0833, 2021). A site's number counts its element's sites in the structure's order. None is given as a value, since a gradient at Cu didn't settle.", "At Cu1, Vzz = +0.57 along c and η = 0.45, so ⁶³Cu has C_Q = 3.03 MHz and its NQR line at 1.57 MHz. A coarser mesh of k-points changes it by 17%.", "The gradient at Cu2 didn't settle, since its Vzz of about +0.17 changes by 0.10 on a coarser mesh of k-points.", "The gradient at Cu3 didn't settle, since its Vzz of about −0.01 changes by 0.11 on a coarser mesh of k-points.", "By Löwdin's projections, Cu1's d orbitals hold 9.83 electrons, and dxy + dx²−y² − (dxz + dyz)/2 − dz² is 0.00, with z along the axis of Vzz. These counts move charge from anions to cations, so they compare only between sites with like neighbours, and to about 0.03 electron. A positive imbalance makes Vzz more positive, but uneven p orbitals, which aren't counted, often outweigh it.", "Vzz at other sites: Ag +0.86.", "At another element's site that isn't called unsure, a coarser mesh of k-points may change the gradient by up to a quarter, or by 0.04 × 10²¹ V/m² where it is small.", "The remaining notes are on the crystal's structure and ground state.", "Another structure of this formula, one from OQMD in space group P4/nmm, lies 30 meV per atom below the crystal."]}, "run_times": {"this_property": ["r²SCAN single point with electric field gradients, 2 runs (8 atoms): 19 s (1,728 k-points) and 38 s (3,888 k-points) on 16 vCPUs (AMD EPYC).", "r²SCAN single point (8 atoms, 1,125 k-points): 65 s on 4 vCPUs (AMD EPYC).", "Together these used 20 vCPU-minutes."]}}